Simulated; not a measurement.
{"what": "Modifying a surface, as before an etch: added HF, on fluorinated rutile SnO₂(110), with 4.7 terminal F and 4.7 bridging F per nm²", "coverage": "1 HF molecule in the cell, which is 0.8 per nm², or 1/6 for each (1×1) cell of the unreconstructed face", "series": "The coverage changes, through 1, 2, 4, 6 and 8 in the cell.", "method": "Plane-wave PAW DFT in our DFT code, with a smooth cutoff centred on 570 eV, a Γ-centred 2×2 mesh, a dipole correction, and Gaussian smearing of 0.02 eV, extrapolated to zero. Slabs and gases were relaxed in r²SCAN+rVV10. RPBE, rev-vdW-DF2 and HSE06 are single points on the r²SCAN+rVV10 structures and lattice, and of those only rev-vdW-DF2 has dispersion. The cell keeps the untreated lattice, so a modified layer can be strained. Energies have no zero-point, thermal or spin–orbit terms, and none is a barrier. Each slab's energy had a search for lower electronic states, spin-polarised ones included (a lighter one in HSE06). Each gas is the lowest of a few shapes, in each functional's own lowest spin, which needn't be the measured ground state.", "starting_surface": "Sn₄₈F₂₄O₈₄, over 128.8 Å². The slab was cut from the bulk crystal, with 4 trilayers, of which the lowest 2 are held. Some of the top layer's O were each exchanged for two F, at places that were sought with the learned potential PET-MAD and ranked in r²SCAN+rVV10. Its back has the same ending, which is held too. Binding on this face changes with the number of layers. On the bare slab, split water is bound about 0.1 eV (6%) more weakly than with five or six.", "search": "Basin hopping with short anneals, on the learned potentials PET-MAD-XS and PET-MAD-S (1.6), which have no spin, tried 4,548 structures, with the added atoms on the surface, in its bonds and beneath it. The surface's own atoms could move, but none was added or lost. A structure didn't count if a molecule had come off (but for a hydride that hydrogen bonds hold), if two like added atoms had bonded, if one lay among the held atoms, or if it stood over 6 Å above the starting top. DFT calculated 6 of them and relaxed 3, with PET-MAD-S choosing the optimiser's steps. The lowest in this cell needn't be the real surface's form, nor one that it can reach.", "known_errors": "This surface's values haven't been checked against measurements. On elemental metals, r²SCAN+rVV10 overbound 14 measured adatoms by a mean 12% of their bonds (0.41 eV), and RPBE erred by 5%. Against nine measured enthalpies of reactions among main-group gases, the bare electronic energies were off by a mean 2% (0.16 eV) in r²SCAN+rVV10, 8% in RPBE, 5% in rev-vdW-DF2 and 2% in HSE06. Against four of tungsten's fluorides, which also lack spin–orbit coupling, r²SCAN+rVV10 overbound by a mean 7% (0.9 eV). Removal energies haven't been checked against measurements, and aren't etch rates. They can jump by several eV between coverages, with how well the hole heals. Of about 1,600 whose remaining atoms another calculation also reached, a fifth were over 10% lower with the rest in its lowest known form. RPBE's removal energies can be far below the others'. In one test each on Si, TiN and HfO₂, relaxing the slabs in RPBE at its own volume raised them by 1, 5 and 19% (up to 0.65 eV), which closed under a fifth of that difference. A second search, twice as hard and from another seed, ended over 0.05 eV a cell above or below the first in 3 of 78 plain overlayers, and in 33 of 76 rebuilt layers. Those 33 differed by a median 3% of the mean reaction energy (0.04 eV), and four by over 10%. On the same structures and one k-point, VASP differed from our DFT code by a mean 0.7% in both 173 reaction energies (0.01 eV) and 100 removal energies (0.03 eV).", "lowest_structure_in_r²SCAN+rVV10": "The added atoms lie on the surface, and break none of its back bonds. Still whole: 1 of the 1 HF.", "reaction_energies_eV (negative is downhill)": [{"reaction": "HF(g) → HF(surface, split or whole)", "mean_from_the_starting_surface": {"r²SCAN+rVV10": -0.48, "RPBE": -0.01, "rev-vdW-DF2": -0.34, "HSE06": -0.25}, "methods_on_its_sign": "too near zero to tell"}], "taking_off_an_atom": {"about": "The energy to take one atom of the surface into the gas, alone or with ligands from within 5 Å. PET-MAD-S ranked up to 12 unlike atoms that have enough within that reach, mostly with only their own and the nearest others, and DFT relaxed what the easiest of those left behind. That had no further search, so each value is an upper bound on its reaction's energy in this cell. A lone atom was taken from a modified site. Bonds and moves are net changes, since a like atom can drop into the hole. Only these products were tried.", "from_this_surface": [{"leaves_as": "SnF₄(g)", "its_unpaired_electrons_in_r²SCAN+rVV10": 0, "energy_eV": {"r²SCAN+rVV10": 5.95, "RPBE": 2.89, "rev-vdW-DF2": 4.76, "HSE06": 4.68}, "methods_on_the_sign": "they agree", "bonds_cut": {"Sn–O": 5, "Sn–F": 3, "F–H": 1}, "net_bonds_gained_by_the_rest": {"O–H": 1}, "its_ligands": "It had 1 of its 4 ligands, and took 3 from other atoms.", "atoms_tried": 11, "largest_move_of_the_rest_Å": 3.2}]}, "the_modified_layer": {"about": "All in r²SCAN+rVV10, as means over each group. For the surface's own atoms, two numbers are the values before and after the modification. Bonds are judged by distance. A back bond joins two of the starting surface's atoms, other than H and terminal groups, and counts as broken once it's 25% longer or another atom has gone into it. ICOHP (more negative for a stronger covalent bond, and not a bond energy) and the bond order ICOBI come from our DFT code's own, still provisional projection, and compare only between bonds of the same elements. Bader's charges are left out where their basins are in doubt. Löwdin's depend on the projection, and show only trends.", "added_atoms": [{"atoms": "1 F, bonded to 1 H", "height_over_those_Å": 0.05, "Bader_charge_e": -0.76, "Löwdin_charge_e": -0.46, "F–H": {"length_Å": 0.939, "ICOHP_eV": -9.25, "ICOBI": 0.67}}, {"atoms": "1 H, bonded to 1 F", "height_over_those_Å": -0.05, "Bader_charge_e": 0.75, "Löwdin_charge_e": 0.49, "H–F": {"length_Å": 0.939, "ICOHP_eV": -9.25, "ICOBI": 0.67}}], "lowest_and_highest_added_atom_over_the_starting_top_Å": [0.7, 0.75], "mean_distance_to_the_nearest_like_added_atom_Å": {"F": 11.71, "H": 11.71}, "broken_back_bonds_in_the_cell": 0, "held_by_hydrogen_bonds_alone": {"HF": 1}}, "levels_eV": {"about": "The edges are the highest filled and lowest empty levels on the mesh, from the vacuum over the top face. The whole slab's are often states of its untreated back, so the upper half's take only levels with a third or more of their weight above about the starting slab's middle, and can jump by 1 eV or more as a level crosses that share. They are a thin slab's, which may be surface states, and aren't the bulk's ionisation energy or electron affinity.", "edges": {"r²SCAN+rVV10": {"before": {"whole_slab": [-9.94, -7.77], "upper_half": [-9.94, -7.77]}, "after": {"whole_slab": [-9.95, -7.78], "upper_half": [-9.95, -7.78]}}, "HSE06": {"before": {"whole_slab": [-10.94, -7.65], "upper_half": [-10.94, -7.65]}, "after": {"whole_slab": [-10.95, -7.66], "upper_half": [-10.95, -7.66]}}}, "rise_of_the_vacuum_level_over_the_held_atoms'_potential": {"r²SCAN+rVV10": 0.0, "RPBE": 0.01, "rev-vdW-DF2": 0.01, "HSE06": 0.0}}, "other_structures": {"others_that_r²SCAN+rVV10_relaxed_to_within_0.01_to_0.2_eV_a_cell": 0, "some_with_other_sites_or_bonds (which needn't be the next lowest)": [{"r²SCAN+rVV10_energy_above_this_one_eV_a_cell": 0.65, "added_atoms": "1 F bonded to 1 H and 1 Sn; 1 H bonded to 2 F. Broken bonds of the surface's own: 1."}]}, "structure": {"about": "Relaxed in r²SCAN+rVV10, in Cartesian Å, and without its 108 deepest atoms.", "cell": [[11.709, 0.0, 0.0], [4.018, 10.997, 0.0], [0.0, 0.0, 34.0]], "added": ["F 7.22 3.54 16.80", "H 7.33 2.61 16.75"], "others": ["F 7.18 1.02 16.06", "F 5.94 8.28 16.05", "F 8.57 10.12 16.05", "F 3.29 6.42 16.05", "F 12.39 4.58 16.05", "F 9.82 2.66 16.04", "F 7.88 5.57 15.28", "F 13.10 9.17 15.28", "F 11.70 0.01 15.28", "F 5.15 3.68 15.27", "F 10.48 7.34 15.27", "F 2.62 1.84 15.26", "Sn 5.94 8.25 14.16", "Sn 3.32 6.42 14.15", "Sn 8.55 10.09 14.15", "Sn 12.40 4.59 14.15", "Sn 9.79 2.75 14.14", "Sn 7.16 0.92 14.13", "O 10.64 9.91 14.07", "O 5.40 6.23 14.07", "O 10.32 4.77 14.04", "O 6.48 10.27 14.04", "O 3.86 8.43 14.04", "O 5.09 1.11 14.04", "O 12.94 6.61 14.04", "O 9.23 0.73 14.04", "O 8.02 8.09 14.03", "Sn 6.56 4.58 14.03", "O 11.86 2.57 14.03", "O 7.71 2.93 14.02", "O 2.76 4.41 14.02", "Sn 11.79 8.25 13.95", "Sn 1.30 0.92 13.95", "Sn 14.41 10.08 13.95", "Sn 9.17 6.43 13.93", "Sn 3.92 2.76 13.92", "O 7.84 5.49 12.71", "O 5.26 3.68 12.71", "O 13.10 9.17 12.70", "O 11.70 0.01 12.70", "O 10.48 7.35 12.69", "O 2.62 1.83 12.69", "O 5.94 8.25 12.07", "O 3.32 6.42 12.07", "O 8.56 10.09 12.07", "O 12.40 4.59 12.06", "O 9.79 2.75 12.06", "O 7.16 0.92 12.05"]}, "run_times": ["r²SCAN+rVV10 relaxation of the starting surface in our DFT code, with other functionals' single points (156 atoms): 1,119 s on 16 vCPUs (AMD EPYC).", "r²SCAN+rVV10 relaxations of a gas in our DFT code, with other functionals' single points, 2 runs (2 to 5 atoms): 247 to 1,851 s each on 8 vCPUs (AMD EPYC, Intel Xeon).", "relaxations with the treatment undone, on the learned potential PET-MAD-S (1.6): 71 s on 16 vCPUs (Intel Xeon).", "HSE06 single points in our DFT code, from r²SCAN+rVV10's states, 2 runs (156 to 158 atoms): 3,916 to 5,898 s each on 32 vCPUs (AMD EPYC 9755, Intel Xeon).", "basin hopping on the learned potentials PET-MAD-XS and PET-MAD-S (1.6), 2 runs (158 atoms): 2,065 to 2,682 s each on 16 vCPUs (AMD EPYC, Intel Xeon).", "r²SCAN+rVV10 relaxations of a coverage's candidates in our DFT code, with other functionals' single points (158 atoms): 3,148 s on 16 vCPUs (Intel Xeon).", "r²SCAN+rVV10 relaxations of the surfaces that products leave behind, in our DFT code, with other functionals' single points (153 atoms): 4,318 s on 16 vCPUs (Intel Xeon)."]}